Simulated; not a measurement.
{"formula": "Rb2MnCl4F2", "space_group": "I4/mmm", "property": "band gap", "method": {"name": "HSE06, without phonons or spin–orbit coupling", "program": "dft", "known_error": "In our tests on 44 magnetic insulators of 3d metals, HSE06 missed the measured gap, mostly an edge of absorption, by 0.7 eV on average, and was usually too wide."}, "notes": ["Whether the gap is direct is judged in the zone of the magnetic cell, which is twice as large as the crystal's primitive cell and folds its bands.", "The remaining notes are on the crystal's structure and ground state.", "r²SCAN+U+rVV10 can choose the wrong magnetic order, or give one to a crystal that really has none."], "values": {"band_gap_eV": 2.19, "gap_type": "direct", "least_direct_gap_eV": 2.19, "sizes_of_the_largest_moments_within_atomic_spheres_μB": {"Mn": 2.7}}, "structure": {"cell": {"a": 6.729, "c": 9.429}, "sites": [["Rb", "4d", 0, 0.5, 0.25], ["Mn", "2a", 0, 0, 0], ["Cl", "8h", 0.2409, 0.2409, 0], ["F", "4e", 0, 0, 0.1915]], "relaxed_in": "r²SCAN+U+rVV10 (U = 1.7 eV on Mn)", "starting_structure": "a calculated one, made by putting other elements into a structure from the Materials Project or the Crystallography Open Database and relaxing it with the learned potential PET-OMat"}, "ground_state": {"method": "r²SCAN+U+rVV10", "program": "dft", "energy_above_hull_meV_per_atom": 38, "band_gap_eV": 1.29, "magnetic_order": "antiferromagnetic"}, "run_times": {"this_property": ["HSE06 single point with band energies (18 atoms, 3×3×3 k-mesh, bands at 5 k-points, spin-polarised): 49 s on 16 vCPUs (Intel Xeon)."]}}